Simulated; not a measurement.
{"formula": "NaSmP2S6", "space_group": "P2_1/c", "property": "relaxed structure and ground state", "method": {"name": "B3LYP", "program": "our DFT code", "in_general": "The crystal is relaxed with density functional theory in our DFT code, a plane-wave PAW code, using B3LYP, a hybrid functional that was fitted to molecules, with a fifth of exact exchange, with spin. DFT starts from a learned potential's guess (PET-MAD or PET-OMat) where that lies near the starting structure, and from the starting structure too where the guess goes far. A few collinear magnetic orders are tried wherever a moment survives, and the relaxation keeps the starting symmetry unless such an order lowers it. All this is at 0 K, for perfectly ordered crystals, without zero-point energy, spin–orbit coupling, a Hubbard U or long-range dispersion forces. Here r²SCAN relaxes each crystal first and searches its magnetic orders. B3LYP then relaxes it again on a coarser k-mesh, and its energy is corrected to the usual mesh by the change that r²SCAN shows between the two. In HSE06, where we tested it, that leaves an error of about 2 meV per atom in an insulator, and up to 20 in a metal. Where both functionals give a crystal no moments and a gap of over 0.15 eV, and r²SCAN shows that the coarser mesh displaces its structure, that is corrected in the same way.", "caveats": ["Sm's empty 4f level may really lie below the conduction band, and narrow the gap.", "Holding 4f in the core can leave false steps in formation energy against La and Lu, which keep it in the valence. We haven't measured them in B3LYP. A frozen 4f shell overstates the lanthanides' contraction. In our r²SCAN tests against measured cells, insulators' volumes were typically 2% too large with Pr or Nd and 1 to 2% too small with Dy to Tm, against 0.5% too large with Y, La or Lu.", "Our PAW files hold the 4f electrons of Sm in the core, as those of a trivalent ion, so its 4f moments and levels are left out unless a method treats that shell by name."]}, "notes": ["Sm is calculated as trivalent, with its 4f electrons held in the core, so their moment and levels are left out. Its PAW file is pslibrary's, regenerated by Quantum ESPRESSO 7.5's atomic code with an added f projector that was set by agreement with VASP."], "values": {"volume_Å3_per_atom": 24.14, "density_g_per_cm3": 2.94, "formation_energy_eV_per_atom": -1.042, "band_gap_eV": 4.03, "least_direct_gap_eV": 4.05, "magnetic_order_without_4f_moments": "none"}, "structure": {"cell": {"a": 12.254, "b": 7.434, "c": 11.334, "beta": 110.73}, "sites": [["Na", "4e", 0.1416, 0.1096, 0.3767], ["Sm", "4e", 0.3601, 0.6141, 0.5961], ["P", "4e", 0.1964, 0.6132, 0.2414], ["P", "4e", 0.3246, 0.1039, 0.7452], ["S", "4e", 0.0831, 0.5042, 0.3106], ["S", "4e", 0.1397, 0.7066, 0.0619], ["S", "4e", 0.2291, 0.1986, 0.1319], ["S", "4e", 0.3048, 0.6956, 0.8533], ["S", "4e", 0.4046, 0.1826, 0.929], ["S", "4e", 0.4475, 0.5155, 0.1846]], "relaxed_in": "B3LYP", "starting_structure": "a measured one from the Crystallography Open Database", "before_relaxation": {"space_group": "P2_1/c", "cell": {"a": 11.579, "b": 7.299, "c": 11.072, "beta": 111.3}, "sites": [["Na", "4e", 0.1397, 0.109, 0.3791], ["Sm", "4e", 0.3461, 0.6099, 0.5906], ["P", "4e", 0.1927, 0.6145, 0.2493], ["P", "4e", 0.3232, 0.1036, 0.7495], ["S", "4e", 0.0879, 0.5068, 0.3385], ["S", "4e", 0.1191, 0.7004, 0.0651], ["S", "4e", 0.216, 0.2029, 0.1333], ["S", "4e", 0.307, 0.6853, 0.8547], ["S", "4e", 0.407, 0.1877, 0.9356], ["S", "4e", 0.4491, 0.5197, 0.1857]]}}, "measured": ["Measured at an unlisted temperature: a = 11.579 Å, b = 7.299 Å, c = 11.072 Å and β = 111.30° (Goh et al., Journal of Solid State Chemistry 160, 195, 2001; COD 1526110). The relaxed volume is 10.8% larger. In the measured cell, the relaxed fractional coordinates put every atom within 0.30 Å of its measured place."], "notes_on_the_results": {"notes": ["Relaxed NaSmP₂S₆: space group P2_1/c, 40 atoms in the primitive cell, 24.14 Å³ per atom, 2.94 g/cm³", "Neighbours: Na has 7 S at 2.93 to 3.43 Å [1 more S at 3.82 Å]. Sm has 8 S at 2.91 to 3.28 Å [1 more S at 3.86 Å]. P1 and P2 have 3 S at 1.99 to 2.06 Å and 1 P at 2.24 Å. S1 has 1 P at 1.99 Å and 2 Na at 2.93 and 3.05 Å. S2 has 1 P at 2.03 Å, 1 Sm at 2.91 Å and 1 Na at 3.16 Å. S3 has 1 P at 2.03 Å, 1 Sm at 2.93 Å and 2 Na at 3.06 and 3.38 Å. S4 and S5 have 1 P at 2.05 Å, 2 Sm at 2.95 to 3.28 Å and 1 Na at 3.10 to 3.43 Å. S6 has 1 P at 2.06 Å and 2 Sm at 2.92 and 3.00 Å. The shortest Sm–P distance is 3.63 Å and Na–P 3.76 Å.", "Formation energy: −1.042 eV per atom, from bcc Na (space group Im-3m), rhombohedral Sm (space group R-3m), black P (space group Cmce; measured enthalpies usually start from red P or else from white P, which lies higher) and orthorhombic S₈ (space group Fddd).", "Holding 4f in the core can leave false steps in formation energy against La and Lu, which keep it in the valence. We haven't measured them in B3LYP. A frozen 4f shell overstates the lanthanides' contraction. In our r²SCAN tests against measured cells, insulators' volumes were typically 2% too large with Pr or Nd and 1 to 2% too small with Dy to Tm, against 0.5% too large with Y, La or Lu. Sm's empty 4f level may really lie below the conduction band, and narrow the gap.", "Magnetism: no moments. Sm's 4f moment is left out, since its 4f electrons are held in the core.", "r²SCAN had relaxed the crystal to 22.29 Å³ per atom.", "Band gap (B3LYP): 4.03 eV, indirect, from the zone-boundary point k = (0.5, 0, 0) to a point near k = (0.5, 0.26, 0). At their nearest, the two edges' k-points lie 0.22 Å⁻¹ apart. The least direct gap is 4.05 eV, at a point near k = (0.5, 0.09, 0). On this structure r²SCAN's gap is 2.99 eV, and its least direct gap is 3.01 eV. Here k is in the reciprocal axes of the conventional cell."]}, "run_times": {"this_calculation": ["The learned potential PET-OMat, first guess at the structure, which DFT may not use (40 atoms): 16 s on 4 vCPUs (AMD EPYC).", "Our DFT code, r²SCAN single point, 3 runs (40 atoms): from 12 s (12 k-points, spin-polarised) to 52 s (48 k-points) on 16 vCPUs, summing to 76 s.", "Our DFT code, r²SCAN single point (40 atoms, 9 k-points): 24 s on 4 vCPUs (Intel Xeon).", "Our DFT code, r²SCAN relaxation (40 atoms, 12 k-points, 9 steps): 21 s on 16 vCPUs (AMD EPYC).", "Our DFT code, B3LYP relaxation (40 atoms, 9 k-points, 12 steps): 28 min on 32 vCPUs (Intel Xeon).", "Our DFT code, r²SCAN single point with band energies, 3 runs (40 atoms, 12 k-points): from 41 s (bands at 47 k-points) to 44 s (bands at 58 k-points) on 16 vCPUs (Intel Xeon), summing to 2.1 min.", "Our DFT code, B3LYP single point with band energies (40 atoms, 9 k-points, bands at 4 k-points): 6.1 min on 32 vCPUs (Intel Xeon).", "Together these used 19 vCPU-hours."]}}